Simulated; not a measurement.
{"formula": "HfCu3Si2", "space_group": "C2/m", "property": "electric field gradients and quadrupole couplings", "method": {"name": "r²SCAN", "program": "dft", "known_error": "In our tests on 74 crystals, 83 quadrupole couplings of various elements lay typically 10% from the measured ones, and within 25% four times in five, though small ones can be far off."}, "notes": ["The gradients are for atoms at rest. Vzz is the tensor's principal value of largest size. A coupling is the size of eQVzz/h, for the isotope's tabulated quadrupole moment Q (Stone, IAEA, INDC(NDS)-0833, 2021). A site's number counts its element's sites in the structure's order.", "Spin–orbit coupling is left out, which can move the gradients at and beside Hf. In our tests it moved some heavy elements' by next to nothing, and Bi's in Bi₂Se₃ by over half."], "caution": "Some of these results are doubtful; see the notes after them.", "values": {"sites": {"Hf": {"Vzz_1e21_V_per_m2": 7.72, "asymmetry": 0.34, "isotope": "177Hf", "quadrupole_coupling_size_MHz": 629, "highest_NQR_line_MHz": 133}, "Cu1": {"Vzz_1e21_V_per_m2": -0.93, "asymmetry": 0.22, "Vzz_axis": "along c", "isotope": "63Cu", "quadrupole_coupling_size_MHz": 4.96, "highest_NQR_line_MHz": 2.5}, "Cu2": {"Vzz_1e21_V_per_m2": 1.04, "asymmetry": 0.04, "Vzz_axis": "at 28° to its shortest bond (to Si)", "isotope": "63Cu", "quadrupole_coupling_size_MHz": 5.51, "highest_NQR_line_MHz": 2.76}, "Cu3": {"Vzz_1e21_V_per_m2": -2.09, "asymmetry": 0.93, "Vzz_axis": "towards a neighbouring Cu", "isotope": "63Cu", "quadrupole_coupling_size_MHz": 11.1, "highest_NQR_line_MHz": 6.3}, "Si1": {"Vzz_1e21_V_per_m2": -0.78, "asymmetry": 0.76}, "Si2": {"Vzz_1e21_V_per_m2": -0.72, "asymmetry": 0.55}}}, "structure": {"cell": {"a": 14.036, "b": 3.765, "c": 7.031, "beta": 116.9}, "sites": [["Hf", "4i", 0.1434, 0, 0.0634], ["Cu", "4i", 0.0431, 0, 0.3798], ["Cu", "4i", 0.3125, 0, 0.5384], ["Cu", "4i", 0.3949, 0, 0.2932], ["Si", "4i", 0.2021, 0, 0.7142], ["Si", "4i", 0.4805, 0, 0.827]], "relaxed_in": "r²SCAN", "starting_structure": "a calculated one from the Alexandria database"}, "ground_state": {"method": "r²SCAN", "program": "dft", "energy_above_hull_meV_per_atom": 43, "magnetic_order": "none"}, "notes_on_the_results": {"notes": ["At Cu1, a coarser mesh of k-points changes the gradient by 6%.", "By Löwdin's projections, Cu1's d orbitals hold 9.72 electrons, and dxy + dx²−y² − (dxz + dyz)/2 − dz² is +0.01, with z along the axis of Vzz; Cu2's d orbitals hold 9.71 electrons, and dxy + dx²−y² − (dxz + dyz)/2 − dz² is +0.03, with z along the axis of Vzz; Cu3's d orbitals hold 9.70 electrons, and dxy + dx²−y² − (dxz + dyz)/2 − dz² is +0.02, with z along the axis of Vzz. These counts move charge from anions to cations, so they compare only between sites with like neighbours, and to about 0.03 electron. A positive imbalance makes Vzz more positive, but uneven p orbitals, which aren't counted, often outweigh it.", "At Hf, Si1 and Si2, a coarser mesh of k-points may change the gradient by up to a quarter, or by 0.04 × 10²¹ V/m² where it is small.", "Where the asymmetry is near 1, Vzz's sign and axis say little."]}, "run_times": {"this_property": ["r²SCAN single point with electric field gradients, 2 runs (12 atoms): 27 s (540 k-points) and 67 s (1,323 k-points) on 16 vCPUs (Intel Xeon).", "r²SCAN single point (12 atoms, 540 k-points): 43 s on 16 vCPUs (Intel Xeon).", "Together these used 37 vCPU-minutes."]}}